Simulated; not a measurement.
{"formula": "C12H13NO5", "space_group": "P-1", "property": "relaxed structure and formation energy", "method": {"name": "r²SCAN+rVV10", "program": "dft", "known_error": "On molecular and organic crystals with hydrogen in our tests, none with a Hubbard U, it put 14 formation energies 0.1 eV per atom below their measured enthalpies, and made volumes 5% too small, on average. Its competing phases and elements may have used any of our builds. Put on one zero, their energies agreed within 0.13 meV per atom in nine of ten, but about one magnetic run in fifty ended in another state."}, "notes": ["The hull is built from a list of measured and predicted phases of these elements, in the same method. Most of those were relaxed by a learned potential and then loosely by DFT, which in a few left the potential's cell as it was.", "The formation energy leaves out zero-point energy, which matters with so much hydrogen, and in our tests those of compounds rich in N–H bonds lay 0.06 to 0.19 eV per atom below their measured enthalpies.", "The cohesive energy is relative to free atoms, and not to free molecules.", "An organic compound can lie far above the hull and still keep, since its bonds change only over high barriers.", "The groups are judged by their atoms' distances, and leave out bonds to metals.", "A label such as C1 counts that element's sites, in the structure's order.", "The formation energy is relative to graphite, H₂ molecules, O₂ molecules and N₂ molecules.", "Our list of phases has no other structure of this formula, so none was compared.", "In a crystal of molecules, the gap in r²SCAN+rVV10 was typically 35 to 45% narrower than by G₀W₀ in our tests."], "values": {"formation_energy_eV_per_atom": -0.388, "energy_above_hull_meV_per_atom": 178, "cohesive_energy_eV_per_atom": 4.97, "band_gap_eV": 2.9, "gap_is_direct": false, "least_direct_gap_eV": 3.03, "density_g_per_cm3": 1.51, "volume_Å3_per_atom": 8.93, "magnetic_order": "none", "covalent_groups_of_non_metals_per_formula_unit": {"C10H5O5": 1, "C2H8N": 1}, "dimensions_of_bonding": 0, "is_polar": false, "nearest_neighbours_Å": {"H–N": 1.04, "H–O": 1.05, "C–H": 1.08, "C–O": 1.22, "C–C": 1.38}, "neighbours": {"C1, C2, C3 and C4": "1 H at 1.08 Å and 2 C at 1.38 to 1.40 Å (C–C–C 116 to 122°)", "C5 and C8": "3 C at 1.38 to 1.48 Å", "C6 and C10": "1 O at 1.37 Å and 2 C at 1.38 to 1.48 Å", "C7 and C11": "2 O at 1.22 to 1.32 Å (121 to 125° apart) and 1 C at 1.48 Å", "C9 and C12": "3 H at 1.09 Å and 1 N at 1.47 to 1.48 Å", "H1, H2, H3, H4, H5, H6, H7, H8, H10 and H13": "1 C at 1.08 to 1.09 Å", "H9": "1 O at 1.05 Å, facing 1 O at 1.43 Å (O–H···O 178°)", "H11": "1 N at 1.04 Å, facing 1 O at 1.83 Å (N–H···O 146°)", "H12": "1 N at 1.05 Å, facing 1 O at 1.68 Å (N–H···O 169°)", "O1, O4 and O5": "1 C at 1.22 to 1.26 Å", "O2": "2 C at 1.37 Å (107° apart)", "O3": "1 H at 1.05 Å and 1 C at 1.32 Å", "N": "2 H at 1.04 and 1.05 Å (103° apart) and 2 C at 1.47 and 1.48 Å (C–N–C 113°)"}, "lowest_mixture_of_other_formulas": [{"formula": "H2O", "space_group": "R-3", "share_of_atoms": 0.387, "formation_energy_eV_per_atom": -1.067, "structure_is_from": "the Materials Project"}, {"formula": "C", "share_of_atoms": 0.387}, {"formula": "NH3·H2O", "space_group": "Pbca", "share_of_atoms": 0.226, "formation_energy_eV_per_atom": -0.675}], "energy_above_that_mixture_meV_per_atom": 178}, "structure": {"cell": {"a": 8.214, "b": 8.511, "c": 8.745, "alpha": 67.7, "beta": 78.88, "gamma": 82.22}, "sites": [["C", "2i", 0.0069, 0.272, 0.1215], ["C", "2i", 0.0195, 0.3043, 0.3837], ["C", "2i", 0.0419, 0.6425, 0.7661], ["C", "2i", 0.1182, 0.1295, 0.1557], ["C", "2i", 0.1325, 0.1615, 0.4209], ["C", "2i", 0.1774, 0.0789, 0.306], ["C", "2i", 0.2098, 0.1081, 0.7092], ["C", "2i", 0.2197, 0.0652, 0.5589], ["C", "2i", 0.269, 0.6438, 0.1993], ["C", "2i", 0.3085, 0.9334, 0.5187], ["C", "2i", 0.4154, 0.7843, 0.6077], ["C", "2i", 0.4319, 0.3128, 0.8874], ["H", "2i", 0.0178, 0.6293, 0.5302], ["H", "2i", 0.0422, 0.6829, 0.9951], ["H", "2i", 0.1291, 0.5319, 0.797], ["H", "2i", 0.1564, 0.064, 0.0686], ["H", "2i", 0.1722, 0.6077, 0.3075], ["H", "2i", 0.242, 0.7745, 0.1184], ["H", "2i", 0.2753, 0.5588, 0.1311], ["H", "2i", 0.3187, 0.3172, 0.8383], ["H", "2i", 0.3577, 0.9048, 0.7978], ["H", "2i", 0.4173, 0.3947, 0.9597], ["H", "2i", 0.4261, 0.6945, 0.3337], ["H", "2i", 0.46, 0.5025, 0.3294], ["H", "2i", 0.4632, 0.1824, 0.9663], ["O", "2i", 0.1252, 0.2333, 0.7229], ["O", "2i", 0.2849, 0.9409, 0.3656], ["O", "2i", 0.2957, 0.0077, 0.8273], ["O", "2i", 0.4397, 0.7659, 0.7519], ["O", "2i", 0.4737, 0.6834, 0.5335], ["N", "2i", 0.4312, 0.6293, 0.254]], "relaxed_in": "r²SCAN+rVV10", "before_relaxation": {"source": "a measured one from the Crystallography Open Database", "space_group": "P-1", "cell": {"a": 8.338, "b": 8.681, "c": 8.852, "alpha": 68.47, "beta": 78.82, "gamma": 81.03}, "sites": [["C", "2i", 0.0139, 0.2711, 0.1283], ["C", "2i", 0.0244, 0.3019, 0.3881], ["C", "2i", 0.034, 0.6443, 0.7604], ["C", "2i", 0.1226, 0.1286, 0.1615], ["C", "2i", 0.1341, 0.1583, 0.4252], ["C", "2i", 0.1787, 0.0766, 0.312], ["C", "2i", 0.2088, 0.1041, 0.7129], ["C", "2i", 0.2197, 0.0612, 0.5624], ["C", "2i", 0.2688, 0.6422, 0.2019], ["C", "2i", 0.3067, 0.9306, 0.523], ["C", "2i", 0.4126, 0.7817, 0.6104], ["C", "2i", 0.4383, 0.3115, 0.8827], ["H", "2i", 0.0088, 0.6395, 0.5374], ["H", "2i", 0.029, 0.6877, 0.9725], ["H", "2i", 0.1087, 0.5471, 0.7876], ["H", "2i", 0.1564, 0.0706, 0.0865], ["H", "2i", 0.1842, 0.6068, 0.2982], ["H", "2i", 0.2398, 0.7579, 0.135], ["H", "2i", 0.276, 0.5708, 0.1365], ["H", "2i", 0.3361, 0.3185, 0.8404], ["H", "2i", 0.351, 0.912, 0.799], ["H", "2i", 0.4225, 0.3806, 0.9515], ["H", "2i", 0.422, 0.685, 0.32], ["H", "2i", 0.461, 0.517, 0.32], ["H", "2i", 0.4683, 0.1956, 0.9484], ["O", "2i", 0.1254, 0.2282, 0.7259], ["O", "2i", 0.285, 0.9372, 0.3704], ["O", "2i", 0.2927, 0.0041, 0.8298], ["O", "2i", 0.437, 0.7655, 0.7521], ["O", "2i", 0.4697, 0.681, 0.5376], ["N", "2i", 0.4292, 0.6289, 0.2561]]}}, "measured": ["Measured at 110 K: a = 8.338 Å, b = 8.681 Å, c = 8.852 Å, α = 68.47°, β = 78.82° and γ = 81.03° (Koner and Goldberg, Acta Crystallographica C, 2009; COD 2016916). The relaxed volume is 4.9% smaller. In the measured cell, the relaxed fractional coordinates put every atom but H within 0.09 Å of its measured place, and every H within 0.24 Å. A measured place of H is often rough, above all where it was found with X-rays, which hardly see H and put it too near the atom that it is bonded to."], "notes_on_the_results": {"notes": ["DFT reaches this structure both by itself and after a learned potential has taken the relaxation's first steps. No distortion of lower symmetry was looked for, except any that an order of spins or orbitals brings, so the crystal may be unstable against one.", "The strongest bonds, judged by their lengths, form separate C₁₀H₅O₅ and C₂H₈N groups, and the shortest contact between those is H–O at 1.68 Å. Between atoms other than H it is O–N at 2.72 Å.", "No moments survive from a start with parallel spins.", "The band gap is indirect, from Γ to the zone-boundary point k = (0.5, 0, 0.5). The least direct gap lies at a point near k = (0.21, 0.09, −0.02). Here k is in the reciprocal axes of the conventional cell."]}, "run_times": {"relaxation_and_ground_state": ["The learned potential PET-MAD, first guess at the structure, which DFT may not use (62 atoms): 41 s on 4 vCPUs (AMD EPYC).", "r²SCAN+rVV10 single point, 2 runs (62 atoms, 3×3×3 k-mesh, spin-polarised): 16 to 36 s each on 16 vCPUs.", "r²SCAN+rVV10 relaxation, 5 runs (62 atoms): from 17 s (12 k-points, 7 steps) to 55 s (3×3×3 k-mesh, 15 steps) on 16 vCPUs (Intel Xeon), summing to 2.6 min.", "r²SCAN+rVV10 single point with band energies, 3 runs (62 atoms, 3×3×3 k-mesh): from 18 s (bands at 15 k-points) to 63 s (bands at 93 k-points) on 16 vCPUs (Intel Xeon), summing to 1.7 min.", "Together these used 86 vCPU-minutes."]}}